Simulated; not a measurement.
{"formula": "Ba2NCl", "space_group": "R-3m", "property": "orbital make-up of the electronic states", "method": {"name": "r²SCAN+rVV10, with Löwdin's projections of the states", "program": "our DFT code", "known_error": "In our tests on 61 crystals, our DFT code and VASP agreed within 0.05 eV on a centre and 1 point on a share nine times in ten, but another choice of orbitals often changes a share by 10 to 60% of itself, and typically moves a centre by 0.1 eV, or by 0.3 for an early metal's d and 0.7 for a metal's p."}, "notes": ["Our DFT code projects the states on free atoms' orbitals, made orthogonal by Löwdin's method, and our own script averages over energy, so counts and shares are approximate.", "A shell's centre is the mean energy of the middle 80% of its filled states, over all its element's atoms, and its marks are the means around their 10% and 90% points. Its count includes its share of the bonds, so a formally empty shell has one too.", "What a shell has below the lowest energy that is counted, as in the 2s bands of N, O and F, is left out, so its count can be short.", "Energies are from the valence-band top, and states are counted down to −12 eV, or −17 for Ba 5p. A shell may have gaps between its marks, so its centre is a mean and needn't be a level. Weight in a distant band can pull a mark far out, and the centre too.", "The shares of the highest filled and the lowest empty state are means over any states that are degenerate with them. Those within 0.3 eV can differ, since a flatter band nearby can outweigh that state.", "The rest of the states lies in shells that aren't named, such as most elements' outer s, or in no orbital, as between the atoms. Most metals' empty p shells aren't projected on, so their neighbours' counts and shares take in part of that weight.", "The empty d shell of Ba is projected on for the shares, and not for the counts.", "The d shell of Ba is wide enough to take in part of the neighbours' states, so its weight in the filled states can be too high.", "These states are calculated without spin–orbit coupling, which would split Ba 5p.", "The remaining notes are on the crystal's structure and ground state.", "The gap in r²SCAN+rVV10 is typically 20 to 30% too narrow, by our tests."], "values": {"filled_shells": {"Ba 5p": {"electrons_per_atom": 5.9, "centre_eV": -12.6, "lower_mark_eV": -13.6, "upper_mark_eV": -11.6}, "N 2p": {"electrons_per_atom": 4.8, "centre_eV": -0.48, "lower_mark_eV": -0.9, "upper_mark_eV": -0.2}, "Cl 3p": {"electrons_per_atom": 5.7, "centre_eV": -4.76, "lower_mark_eV": -5.1, "upper_mark_eV": -4.4}}, "shares_within_0.3_eV_of_the_valence_band_top_percent": {"N 2p": 72, "Ba 5d": 19, "Cl 3p": 1, "the rest": 8}, "shares_within_0.3_eV_of_the_conduction_band_bottom_percent": {"Ba 5d": 95, "N 2p": 1, "Cl 3p": 1, "the rest": 4}, "shares_of_the_highest_filled_state_percent": {"N 2p": 76, "Ba 5d": 13, "Cl 3p": 3, "the rest": 8}, "shares_of_the_lowest_empty_state_percent": {"Ba 5d": 97, "the rest": 3}}, "structure": {"cell": {"a": 4.075, "c": 22.747}, "sites": [["Ba", "6c", 0, 0, 0.2686], ["N", "3a", 0, 0, 0], ["Cl", "3b", 0, 0, 0.5]], "relaxed_in": "r²SCAN+rVV10", "starting_structure": "a calculated one from the Materials Project"}, "ground_state": {"method": "r²SCAN+rVV10", "program": "our DFT code", "energy_above_hull_meV_per_atom": 0, "magnetic_order": "none"}, "notes_on_the_results": {"notes": ["The highest energy at which Ba 5p holds most of the states is −12.09 eV, and the next band begins 1.50 eV above that."]}, "run_times": {"this_property": ["Our DFT code, r²SCAN+rVV10 single point with density of states, 2 runs (4 atoms, 7×7×7 k-mesh, 16×16×16 k-mesh for the density of states): 9 to 10 s each on 16 vCPUs (AMD EPYC).", "Of these, the runs added for the analysis of the shells (methods run: r²SCAN+rVV10) used 2.7 vCPU-minutes.", "Of these, the runs added for the analysis of the band edges (methods run: r²SCAN+rVV10) used 2.4 vCPU-minutes.", "A calculation may also rest on runs that weren't added for it."]}}